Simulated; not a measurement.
{"formula": "Sr3AgAl4", "space_group": "Pmmn", "property": "orbital make-up of the electronic states", "method": {"name": "r²SCAN, with Löwdin's projections of the states", "program": "our DFT code", "known_error": "In our tests on 61 crystals, our DFT code and VASP agreed within 0.05 eV on a centre and 1 point on a share nine times in ten, but another choice of orbitals often changes a share by 10 to 60% of itself, and typically moves a centre by 0.1 eV, or by 0.3 for an early metal's d and 0.7 for a metal's p."}, "notes": ["Our DFT code projects the states on free atoms' orbitals, made orthogonal by Löwdin's method, and our own script averages over energy, so counts and shares are approximate.", "A shell's centre is the mean energy of the middle 80% of its filled states, over all its element's atoms, and its marks are the means around their 10% and 90% points. Its count includes its share of the bonds, so a formally empty shell has one too.", "Energies are from the Fermi level, and states are counted down to −12 eV, or −17 for Al 3p. A shell may have gaps between its marks, so its centre is a mean and needn't be a level. Weight in a distant band can pull a mark far out, and the centre too.", "Densities of states are of both spins, and are converged to about 5%, except beside narrow peaks and in dips. Those at the Fermi level are averaged over about 0.1 eV, so beside a steep edge they take in its tail.", "The rest of the states lies in shells that aren't named, such as most elements' outer s, or in no orbital, as between the atoms. Most metals' empty p shells aren't projected on, so their neighbours' counts and shares take in part of that weight.", "The empty d shell of Sr is projected on for the shares, and not for the counts.", "The d shell of Sr is wide enough to take in part of the neighbours' states, so its weight at the Fermi level can be too high."], "structure": {"origin_choice": 2, "cell": {"a": 5.932, "b": 12.258, "c": 6.327}, "sites": [["Sr", "2a", 0.25, 0.25, 0.0348], ["Sr", "4e", 0.25, 0.5066, 0.6908], ["Ag", "2b", 0.25, 0.75, 0.8174], ["Al", "4e", 0.25, 0.6363, 0.1885], ["Al", "4f", 0.0038, 0.25, 0.5357]], "relaxed_in": "r²SCAN", "starting_structure": "a calculated one from the Alexandria database"}, "values": {"filled_shells": {"Ag 4d": {"electrons_per_atom": 9.8, "centre_eV": -5.43, "lower_mark_eV": -5.8, "upper_mark_eV": -4.7}, "Al 3p": {"electrons_per_atom": 2.7, "centre_eV": -1.93, "lower_mark_eV": -5.4, "upper_mark_eV": -0.3}}, "states_at_the_fermi_level_per_eV_per_atom": 0.43, "mean_states_per_eV_per_atom_in_ranges_from_the_fermi_level": {"−1.5 to 0 eV": 0.61, "−0.3 to 0 eV": 0.51, "0 to 0.3 eV": 0.32, "0 to 1.5 eV": 0.44}, "shares_at_the_fermi_level_percent": {"Al 3p": 54, "Sr 4d": 31, "Ag 4d": 2, "the rest": 13}, "states_at_the_fermi_level_per_eV_per_atom_of_its_element": {"Sr 4d": 0.35, "Ag 4d": 0.08, "Al 3p": 0.47}}, "ground_state": {"method": "r²SCAN", "program": "our DFT code", "energy_above_hull_meV_per_atom": 44, "magnetic_order": "none"}, "notes_on_the_results": {"notes": ["Within 1.5 eV of the Fermi level the density of states, per eV and atom and averaged over about 0.1 eV, is highest (0.87) at −0.35 eV. It stays above half of that from −2.03 to −0.12 eV, which reaches beyond those 1.5 eV. Within 1.5 eV of the Fermi level it is lowest (0.23) at +0.30 eV."]}, "run_times": {"this_property": ["Our DFT code, r²SCAN single point with density of states, 2 runs (16 atoms, 108 k-points, 726-point k-mesh for the density of states): 28 to 32 s each on 16 vCPUs (AMD EPYC).", "Of these, the runs added for the analysis of the shells (methods run: r²SCAN) used 7.5 vCPU-minutes.", "Of these, the runs added for the analysis of the Fermi level (methods run: r²SCAN) used 8.5 vCPU-minutes.", "A calculation may also rest on runs that weren't added for it."]}}